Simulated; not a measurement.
{"series": "Ions by the loss of CO from MCpCl(CO), in the gas", "what_changes": "the central atom, M", "about": "These values are gathered from the members' own records, and the series may have further members that aren't given here. A pair of members is compared in the methods that have both. The methods disagree on it if two put it in opposite orders, each by more than any stated margin, and it's otherwise too close to tell if one is within that margin. Signs are counted likewise. A percentage is null where the mean size is within the margin. Agreement between methods doesn't show that they're right.", "quantities": [{"quantity": "the threshold at 0 K of dissociative ionisation, in eV", "methods_and_checks": ["A threshold is the least energy that an electron has to bring for the parts at rest, with no barrier or resonance calculated, and a negative one means that the step gives out energy. Single points in PySCF, in a triple-zeta basis with diffuse functions (quadruple zeta for CCSD(T)), on ωB97X-D3(BJ) structures, with a shared spin–orbit shift and, unless the value is vertical, zero-point energy. A member may never have been made. Each ion has the lowest form that any start reached. Other isomers weren't searched for, and may lie lower. The check that follows covers only the members that are marked as within it. On 16 measured thresholds of dissociative ionisation (of halomethanes, three hydrides and three carbonyls), ωB97M-V is off by a mean of 0.25 eV (2.1%), which passes the limit of 3% that was set beforehand, as do its trends."], "members": [{"member": "e⁻ + MoCpCl(CO) → MoCpCl⁺ + CO + 2 e⁻", "ωB97M-V": 7.9, "PBE0-D3(BJ)": 8.06, "r²SCAN-D4": 8.23, "B2GP-PLYP-D3(BJ)": 8.05, "CCSD(T)": 7.96}, {"member": "e⁻ + FeCpCl(CO) → FeCpCl⁺ + CO + 2 e⁻", "note": "The methods disagree on the spin of FeCpCl⁺: in CCSD(T) the sextet, at the neutral's structure, is 0.07 eV below the relaxed quartet that is given, in electronic energy. The methods disagree on the spin of FeCpCl⁺: the sextet is lower in PBE0-D3(BJ) and B2GP-PLYP-D3(BJ), by up to 0.23 eV. The relaxed FeCpCl⁺ is taken as the quartet in every method. The quintet of FeCpCl(CO) lies too close to its triplet to be sure of its spin. Its own record has more doubts.", "ωB97M-V": 8.65, "PBE0-D3(BJ)": 8.66, "r²SCAN-D4": 9.02, "B2GP-PLYP-D3(BJ)": 8.89}, {"member": "e⁻ + RuCpCl(CO) → RuCpCl⁺ + CO + 2 e⁻", "ωB97M-V": 9.13, "PBE0-D3(BJ)": 9.28, "r²SCAN-D4": 9.41, "B2GP-PLYP-D3(BJ)": 9.31}], "agreement": {"margin": 0.05, "all methods": {"on_each_member's_sign": {"agree": 3, "disagree": 0}, "on_each_pair's_order": {"agree": 3, "disagree": 0}}, "PBE0-D3(BJ) against ωB97M-V": {"on_each_member's_sign": {"agree": 3, "disagree": 0}, "on_each_pair's_order": {"agree": 3, "disagree": 0}, "mean_difference": 0.107, "mean_absolute_difference_as_percent_of_the_mean_size": 1.2, "mean_absolute_difference_in_changes_between_members_as_percent_of_their_mean_size": 12.2}, "r²SCAN-D4 against ωB97M-V": {"on_each_member's_sign": {"agree": 3, "disagree": 0}, "on_each_pair's_order": {"agree": 3, "disagree": 0}, "mean_difference": 0.327, "mean_absolute_difference_as_percent_of_the_mean_size": 3.8, "mean_absolute_difference_in_changes_between_members_as_percent_of_their_mean_size": 7.3}, "B2GP-PLYP-D3(BJ) against ωB97M-V": {"on_each_member's_sign": {"agree": 3, "disagree": 0}, "on_each_pair's_order": {"agree": 3, "disagree": 0}, "mean_difference": 0.19, "mean_absolute_difference_as_percent_of_the_mean_size": 2.2, "mean_absolute_difference_in_changes_between_members_as_percent_of_their_mean_size": 7.3}}}, {"quantity": "the threshold at 0 K of dissociative attachment, with the electron on what remains, in eV", "methods_and_checks": ["A threshold is the least energy that an electron has to bring for the parts at rest, with no barrier or resonance calculated, and a negative one means that the step gives out energy. Single points in PySCF, in a triple-zeta basis with diffuse functions (quadruple zeta for CCSD(T)), on ωB97X-D3(BJ) structures, with a shared spin–orbit shift and, unless the value is vertical, zero-point energy. A member may never have been made. Each ion has the lowest form that any start reached. Other isomers weren't searched for, and may lie lower. Thresholds of attachment aren't checked against measurements."], "members": [{"member": "e⁻ + MoCpCl(CO) → MoCpCl⁻ + CO", "ωB97M-V": 0.34, "PBE0-D3(BJ)": 0.82, "r²SCAN-D4": 1.01, "B2GP-PLYP-D3(BJ)": 0.47, "CCSD(T)": 0.32}, {"member": "e⁻ + FeCpCl(CO) → FeCpCl⁻ + CO", "note": "The quintet of FeCpCl(CO) lies too close to its triplet to be sure of its spin.", "ωB97M-V": -1.05, "PBE0-D3(BJ)": -0.71, "r²SCAN-D4": -0.25, "B2GP-PLYP-D3(BJ)": -0.97}, {"member": "e⁻ + RuCpCl(CO) → RuCpCl⁻ + CO", "note": "ωB97M-V lies 0.39 eV outside the other functionals' range for this value, so the main value is unsure. In smaller compounds of transition metals where it did so, CCSD(T) usually lay towards the others. The quartet of RuCpCl⁻ lies too close to its doublet to be sure of its spin.", "ωB97M-V": 0.47, "PBE0-D3(BJ)": 0.86, "r²SCAN-D4": 1.04, "B2GP-PLYP-D3(BJ)": 0.9}], "agreement": {"margin": 0.05, "all methods": {"on_each_member's_sign": {"agree": 3, "disagree": 0}, "on_each_pair's_order": {"agree": 2, "disagree": 0, "too_close_to_tell": 1}}, "PBE0-D3(BJ) against ωB97M-V": {"on_each_member's_sign": {"agree": 3, "disagree": 0}, "on_each_pair's_order": {"agree": 2, "disagree": 0, "too_close_to_tell": 1}, "mean_difference": 0.403, "mean_absolute_difference_as_percent_of_the_mean_size": 65.1, "mean_absolute_difference_in_changes_between_members_as_percent_of_their_mean_size": 9.2}, "r²SCAN-D4 against ωB97M-V": {"on_each_member's_sign": {"agree": 3, "disagree": 0}, "on_each_pair's_order": {"agree": 2, "disagree": 0, "too_close_to_tell": 1}, "mean_difference": 0.68, "mean_absolute_difference_as_percent_of_the_mean_size": 109.7, "mean_absolute_difference_in_changes_between_members_as_percent_of_their_mean_size": 15.1}, "B2GP-PLYP-D3(BJ) against ωB97M-V": {"on_each_member's_sign": {"agree": 3, "disagree": 0}, "on_each_pair's_order": {"agree": 3, "disagree": 0}, "mean_difference": 0.213, "mean_absolute_difference_as_percent_of_the_mean_size": 34.4, "mean_absolute_difference_in_changes_between_members_as_percent_of_their_mean_size": 23.0}}}]}